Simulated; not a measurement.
{"formula": "La4NBrCl4", "space_group": "C2/m", "property": "optical response and colour of a metal", "method": {"name": "r²SCAN+rVV10", "program": "dft", "known_error": "In our tests on 21 metals, its reflectance near 633 nm missed the measured one by 4 percentage points in the median, but by 19 to 28 in copper, TiN and AuAl₂, and in an earlier test by 38 in VN."}, "notes": ["The spectrum is that of independent particles, without local fields or spin–orbit coupling. The free electrons' damping isn't calculated, but taken as 0.1 eV. The transitions between bands are smeared by 0.1 eV, and their lifetimes, which would smooth peaks and dips, are left out.", "A reflectance is a flat surface's at normal incidence, and the colour is that of its mirror reflection in daylight. They and ε are means over polarisations. The film is free-standing and has that mean ε, and the sunlight is AM1.5G. The sphere is far smaller than the wavelength, and a value for a range is a mean over photon energy. The dip is the lowest clear local minimum from 390 to 750 nm, and its place is only rough.", "r²SCAN+rVV10 misplaces the f levels of La, so the transitions from or to them are unreliable."], "caution": "The crystal's structure or ground state is in some doubt; see the notes after the results.", "structure": {"cell": {"a": 17.62, "b": 3.897, "c": 8.33, "beta": 106.94}, "sites": [["La", "4i", 0.1483, 0, 0.0893], ["La", "4i", 0.5007, 0, 0.2064], ["N", "2a", 0, 0, 0], ["Br", "2c", 0, 0, 0.5], ["Cl", "4i", 0.3288, 0, 0.1603], ["Cl", "4i", 0.3294, 0, 0.6458]], "relaxed_in": "r²SCAN+rVV10", "starting_structure": "a calculated one from the Open Quantum Materials Database"}, "values": {"unscreened_plasma_energy_of_free_electrons_eV": null, "polarisation_of_plasmon_and_onset": "none, as they are those of the mean ε", "lowest_plasmon_eV": null, "interband_onset_eV": null, "reflectance_percent": {"450 nm": 13, "550 nm": 27, "633 nm": 44, "650 nm": 43}, "permittivity_at_633_nm": {"ε1": -0.95, "ε2": 5.1}, "dip_in_reflectance": {"wavelength_nm": 480, "reflectance_percent": 11}, "interband_ε2": {"0.5 eV": 1.5, "0.75 eV": 2.2, "1 eV": 7.5, "1.25 eV": 12, "1.5 eV": 13, "2 eV": 4.7, "3 eV": 2.1, "5 eV": 1.7}, "plasmonic_quality_−ε1/ε2_at_633_nm": 0.19, "colour_CIELAB": {"L*": 61, "a*": 19, "b*": 32, "C*": 37}, "sunlight_absorbed_by_an_opaque_piece_percent": 65, "daylight_through_a_10_nm_film_percent": 71, "width_of_hyperbolic_range_eV": 0.57, "absorption_of_a_small_sphere_in_water_um2_per_um3": {"400 to 700 nm": 25, "700 to 1350 nm": 7.7}, "mean_interband_ε2_from_800_to_2500_nm": 7.3}, "ground_state": {"method": "r²SCAN+rVV10", "program": "dft", "energy_above_hull_meV_per_atom": 53, "magnetic_order": "none"}, "notes_on_the_results": {"notes": ["In this method it is a semimetal, whose few free carriers depend on how the Fermi level is smeared. Their plasma energy comes out about 1.2 eV (2.0 along b, 0.3 at 14° from a and 0.2 at 31° from c), which is too rough to count as a value, and the plasmon gets none either.", "Up to 8 eV, the mean ε₂ of the transitions between bands has local peaks of 13 at 1.5 eV, 2.4 at 3.5 eV and 2.2 at 4.4 eV. It is already over 1 at 0.3 eV, the lowest energy that is looked at, so no onset is given.", "At 633 nm, by axis, ε is −3.8 + 4.3i along b, −3.8 + 5.7i at 8° from a and 4.8 + 5.3i nearly perpendicular to the ab plane. Depending on the polarisation, the reflectance runs from 25 to 55%, a contrast of 30 points.", "Between 0.5 and 5 eV, a small sphere of it in water absorbs with its most prominent peak at 2.11 eV, where its cross-section for each volume is 55 μm² per μm³ and ε is −2.6 + 2.3i for the polarisation that absorbs most. The sphere's plasmon needs ε₁ near −3.5 and a small ε₂.", "From 0.3 eV, the lowest energy that is looked at, to 0.87 eV the crystal is hyperbolic: ε₁ is negative for one polarisation and positive for another, and in both larger in size than ε₂. The loss matters least at 0.60 eV, where ε is −23 + 3.0i along b and 10 + 0.15i nearly perpendicular to the ab plane. Its upper end is set by the negative ε₁, and just beyond it ε is −2.1 + 2.3i along b.", "The remaining notes are on the crystal's structure and ground state.", "The ground state's bands, in r²SCAN+rVV10, touch or overlap only slightly, and that functional can close a real gap."]}, "run_times": {"this_property": ["r²SCAN+rVV10 single point with independent-particle optics (10 atoms, 240 k-points, 120-point k-mesh for the optics, 165 bands, k·p interpolation between the k-points): 65 s on 16 vCPUs (Intel Xeon)."]}}